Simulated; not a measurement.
{"formula": "Ba3CaNp2O9", "space_group": "C2", "property": "Mössbauer parameters", "of": {"nucleus": "237Np"}, "method": {"name": "r²SCAN", "program": "dft", "known_error": "In our tests its isomer shifts missed 6 measured ones by 6 mm/s on average, of a range of 92."}, "notes": ["The parameters are for atoms at rest. They are calculated with harder PAW data than usual. Velocities are for the γ ray of 59.54 keV. They are calculated without the U, on the structure and in the magnetic order that r²SCAN+U gave. The coupling is eQVzz, for the ground level's tabulated quadrupole moment Q of +3886 mb (Stone, IAEA, INDC(NDS)-0833, 2021).", "The isomer shift is against NpAl₂, from the density at the nucleus by a straight line that is fitted to the measured shifts of 6 sites. So few sites, of which only one is in a metal, make the known error itself unsure. The one of Np(VI) was missed by 16 mm/s when it was left out of the fit. We haven't compared this nucleus's calculated couplings with measured ones.", "Spin–orbit coupling is left out, which can move the gradients at and beside Np. In our tests it moved some heavy elements' by next to nothing, and Bi's in Bi₂Se₃ by over half.", "The gradients are those of the magnetic state, whose order, uneven filling of the orbitals or slight distortion can give a site a gradient or an asymmetry that the structure's symmetry forbids.", "The remaining notes are on the crystal's structure and ground state.", "The ground state's moments on neptunium are the spins alone, without the orbital moments that spin–orbit coupling brings. The real moments on neptunium, and their order, may be quite different, or they may vanish.", "With spin–orbit coupling a gap in r²SCAN+U is usually too narrow, so it needn't be nearer the real one than the gap without.", "r²SCAN+U can choose the wrong magnetic order, or give one to a crystal that really has none."], "caution": "The crystal's structure or ground state is in some doubt; see the notes after the results.", "values": {"sites": {"Np": {"isomer_shift_mm_per_s": -39, "quadrupole_coupling_mm_per_s": null}}}, "structure": {"cell": {"a": 10.623, "b": 6.199, "c": 7.543, "beta": 90.06}, "sites": [["Ba", "2a", 0, 0, 0], ["Ba", "4c", 0.1635, 0.4856, 0.653], ["Ca", "2b", 0, 0.983, 0.5], ["Np", "4c", 0.1659, 0.4904, 0.1656], ["O", "2a", 0, 0.5636, 0], ["O", "4c", 0.0634, 0.2464, 0.3057], ["O", "4c", 0.1062, 0.718, 0.3405], ["O", "4c", 0.1741, 0.9285, 0.6834], ["O", "4c", 0.2243, 0.259, 0.9754]], "relaxed_in": "r²SCAN+U (U = 1 eV on Np)", "starting_structure": "a calculated one from the Alexandria database"}, "ground_state": {"method": "r²SCAN+U", "program": "dft", "energy_above_hull_meV_per_atom": 37, "magnetic_order": "antiferromagnetic"}, "notes_on_the_results": {"notes": ["At Np the calculation gives a quadrupole coupling eQVzz of −17.12 mm/s, from Vzz = −8.75 at 56° to its shortest bond (to O) and η = 0.57, with Vzz in 10²¹ V/m².", "No quadrupole coupling is given as a value, since the f shell may be partly filled, and this calculation can't be relied on for which of its orbitals are filled.", "No hyperfine field is given, since at Np it usually comes mostly from the 5f electrons' orbital moment, which needs spin–orbit coupling.", "The remaining notes are on the crystal's structure and ground state.", "The crystal's relaxation began in space group P-3m1 with 15 atoms in the primitive cell, and didn't keep that symmetry.", "The electrons with a U may settle in several states, and this is the lowest that a search found in this cell. An order of f orbitals can distort a crystal far more here than it really does."]}, "run_times": {"this_property": ["r²SCAN single point, 2 runs (30 atoms, spin-polarised): 1.8 min (24 k-points) and 2.2 min (72 k-points) on 16 vCPUs (Intel Xeon).", "r²SCAN single point with electric field gradients (30 atoms, 72 k-points, spin-polarised, 800 eV cutoff): 12 min on 16 vCPUs (Intel Xeon).", "Together these used 4.3 vCPU-hours."]}}